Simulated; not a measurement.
{"formula": "Ca4Ag3Au2", "space_group": "P-3m1", "property": "optical response and colour of a metal", "method": {"name": "r²SCAN", "program": "dft", "known_error": "In our tests on 21 metals, its reflectance near 633 nm missed the measured one by 4 percentage points in the median, but by 19 to 28 in copper, TiN and AuAl₂, and in an earlier test by 38 in VN."}, "notes": ["The spectrum is that of independent particles, without local fields or spin–orbit coupling. The free electrons' damping isn't calculated, but taken as 0.1 eV. The transitions between bands are smeared by 0.1 eV, and their lifetimes, which would smooth peaks and dips, are left out.", "A reflectance is a flat surface's at normal incidence, and the colour is that of its mirror reflection in daylight. They and ε are means over polarisations. The film is free-standing and has that mean ε, and the sunlight is AM1.5G. The sphere is far smaller than the wavelength, and a value for a range is a mean over photon energy. The dip is the lowest clear local minimum from 390 to 750 nm, and its place is only rough.", "r²SCAN puts the filled d bands of Ag and Au too high, so any transitions from them begin too low, in a true metal by some tenths of an eV.", "The lowest plasmon is taken as the first energy at which ε₁ rises through zero with an ε₂ under 2, or under 5 if that zero is sharp. The strongest peak of energy loss can lie far higher."], "values": {"unscreened_plasma_energy_of_free_electrons_eV": 4.26, "least_unscreened_plasma_energy_over_polarisations_eV": 3.91, "polarisation_of_plasmon_and_onset": "across c", "lowest_plasmon_eV": 3.79, "interband_onset_eV": null, "width_of_clear_window_above_plasmon_eV": 0.0, "reflectance_percent": {"450 nm": 64, "550 nm": 60, "633 nm": 68, "650 nm": 69}, "permittivity_at_633_nm": {"ε1": -9.9, "ε2": 9.7}, "dip_in_reflectance": {"wavelength_nm": 540, "reflectance_percent": 60}, "interband_ε2": {"0.5 eV": 83, "0.75 eV": 55, "1 eV": 37, "1.25 eV": 21, "1.5 eV": 16, "2 eV": 9.2, "3 eV": 3.9, "5 eV": 4.0}, "plasmonic_quality_−ε1/ε2_at_633_nm": 1.0, "colour_CIELAB": {"L*": 83, "a*": 4, "b*": -1, "C*": 4}, "sunlight_absorbed_by_an_opaque_piece_percent": 30, "daylight_through_a_10_nm_film_percent": 40, "width_of_hyperbolic_range_eV": 0.0, "absorption_of_a_small_sphere_in_water_um2_per_um3": {"400 to 700 nm": 38, "700 to 1350 nm": 4.7}, "mean_interband_ε2_from_800_to_2500_nm": 39}, "structure": {"cell": {"a": 4.946, "c": 10.16}, "sites": [["Ca", "2c", 0, 0, 0.3307], ["Ca", "2d", "1/3", "2/3", 0.1101], ["Ag", "1a", 0, 0, 0], ["Ag", "2d", "1/3", "2/3", 0.5135], ["Au", "2d", "1/3", "2/3", 0.8035]], "relaxed_in": "r²SCAN", "starting_structure": "a calculated one from the Alexandria database"}, "ground_state": {"method": "r²SCAN", "program": "dft", "energy_above_hull_meV_per_atom": 58, "magnetic_order": "none"}, "notes_on_the_results": {"notes": ["The free electrons' plasma energy is 4.26 eV (4.4 across c and 3.9 along c). The plasmon is given for light polarised across c, where the crystal conducts best. With the transitions between bands, the lowest plasmon lies at 3.79 eV, where that polarisation's ε₁ rises through zero and ε₂, with the free electrons' part, is 1.9. By axis, the lowest plasmons are: 3.79 eV across c and none under 8 eV (a zero at 4.11 eV is too damped) along c.", "Up to 8 eV, the mean ε₂ of the transitions between bands has a local peak of 4.6 at 4.7 eV. For light polarised across c, the ε₂ of the transitions between bands is already over 1 at 0.3 eV, the lowest energy that is looked at, so no onset is given. It is over 1 at the plasmon, so no clear window, in which it would stay under 1, opens there.", "At 633 nm, depending on the polarisation, it reflects 67% across c and 71% along c, a contrast of 4 points.", "Between 0.5 and 5 eV, a small sphere of it in water absorbs with its most prominent peak at 3.27 eV, where its cross-section for each volume is 113 μm² per μm³ and ε is −2.8 + 2.6i. The sphere's plasmon needs ε₁ near −3.5 and a small ε₂.", "From 4.40 eV to 6.40 eV, ε₁ is negative for one polarisation and positive for another, and that is the widest of several such stretches. But to count as hyperbolic it has to be larger in size than ε₂ in both, and no such range is 0.05 eV wide. Within that stretch it comes nearest at 4.76 eV, where ε is 1.3 + 4.8i across c and −1.1 + 4.3i along c."]}, "run_times": {"this_property": ["r²SCAN single point with independent-particle optics (9 atoms, 375 k-points, 151 bands, k·p interpolation between the k-points): 1.7 min on 4 vCPUs (AMD EPYC)."]}}